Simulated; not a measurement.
{"formula": "Ba3As4O", "space_group": "P2_1/c", "property": "relaxed structure and formation energy", "method": {"name": "r²SCAN+rVV10", "program": "dft"}, "notes": ["A learned potential took the relaxation's first steps, and DFT finished it. No distortion of lower symmetry was looked for, except any that an order of spins or orbitals brings, so the crystal may be unstable against one.", "The hull is built from a list of measured and predicted phases of these elements, in the same method. Most of those were relaxed by a learned potential and then loosely by DFT, which in a few left the potential's cell as it was.", "A label such as Ba1 counts that element's sites, in the structure's order.", "The formation energy is relative to bcc Ba, grey As and O₂ molecules.", "Our list of phases has no other structure of this formula, so none was compared."], "caution": "Some of these results are doubtful; see the notes after them.", "structure": {"cell": {"a": 6.5, "b": 12.283, "c": 12.264, "beta": 112.46}, "sites": [["Ba", "4e", 0.0861, 0.061, 0.216], ["Ba", "4e", 0.283, 0.5667, 0.0495], ["Ba", "4e", 0.3273, 0.2214, 0.9972], ["As", "4e", 0.1556, 0.1485, 0.6969], ["As", "4e", 0.1757, 0.7165, 0.7533], ["As", "4e", 0.2287, 0.6482, 0.5797], ["As", "4e", 0.4411, 0.0306, 0.8344], ["O", "4e", 0.3226, 0.0923, 0.4266]], "relaxed_in": "r²SCAN+rVV10", "before_relaxation": {"source": "a guess, made by putting other elements into another crystal's structure, and relaxing or resizing it with learned potentials", "space_group": "P2_1/c", "cell": {"a": 6.579, "b": 12.504, "c": 12.318, "beta": 112.81}, "sites": [["Ba", "4e", 0.0812, 0.0576, 0.2131], ["Ba", "4e", 0.2895, 0.5641, 0.0518], ["Ba", "4e", 0.3195, 0.2271, 0.9903], ["As", "4e", 0.1503, 0.1502, 0.6905], ["As", "4e", 0.1764, 0.7192, 0.7626], ["As", "4e", 0.2309, 0.6539, 0.589], ["As", "4e", 0.4364, 0.039, 0.8334], ["O", "4e", 0.3212, 0.0892, 0.4224]]}}, "values": {"formation_energy_eV_per_atom": -1.464, "energy_above_hull_meV_per_atom": 4, "cohesive_energy_eV_per_atom": 4.19, "band_gap_eV": 0.6, "gap_is_direct": false, "least_direct_gap_eV": 0.66, "density_g_per_cm3": 5.34, "volume_Å3_per_atom": 28.28, "magnetic_order": "none", "dimensions_of_bonding": 3, "is_polar": false, "nearest_neighbours_Å": {"As–As": 2.43, "Ba–O": 2.44}, "neighbours": {"Ba1": "1 O at 2.48 Å and 8 As at 3.32 to 3.62 Å", "Ba2": "2 O at 2.49 and 2.54 Å (80° apart) and 4 As at 3.42 to 3.55 Å [2 more As at 3.89 Å]", "Ba3": "1 O at 2.44 Å and 7 As at 3.34 to 3.58 Å [1 more As at 3.71 Å]", "As1": "2 As at 2.45 and 2.59 Å (121° apart) and 6 Ba at 3.39 to 3.62 Å", "As2 and As4": "2 As at 2.43 to 2.59 Å (105 to 120° apart) and 4 Ba at 3.32 to 3.58 Å", "As3": "2 As at 2.43 and 2.46 Å (103° apart) and 5 Ba at 3.38 to 3.58 Å", "O": "4 Ba at 2.44 to 2.54 Å"}, "shortest_distances_of_other_pairs_Å": {"Ba–Ba": 3.78}, "lowest_mixture_of_other_formulas": [{"formula": "Ba3As4", "space_group": "Fdd2", "share_of_atoms": 0.583, "formation_energy_eV_per_atom": -1.213, "structure_is_by_analogy": true}, {"formula": "Ba3As2O6", "space_group": "P-1", "share_of_atoms": 0.229, "formation_energy_eV_per_atom": -2.507, "structure_is_by_analogy": true}, {"formula": "BaAs2", "space_group": "Pc", "share_of_atoms": 0.188, "formation_energy_eV_per_atom": -0.992, "structure_is_from": "the Materials Project"}], "energy_above_that_mixture_meV_per_atom": 4}, "notes_on_the_results": {"notes": ["With a gap as narrow as this crystal's, r²SCAN+rVV10 can put the wrong valley lowest, as it does in Ge.", "Through its 8 As and 1 O, Ba1 shares faces with 2 Ba, edges with 10 Ba, and corners with 6 Ba. Through its 4 As and 2 O, Ba2 shares edges with 10 Ba, and corners with 3 Ba (Ba–As–Ba 145 to 149°). Through its 7 As and 1 O, Ba3 shares faces with 2 Ba, edges with 7 Ba, and corners with 9 Ba.", "The relaxed crystal is itself among the listed phases, one built by analogy with a form of Ba₃Sb₄O.", "No moments survive from a start with parallel spins.", "The band gap is indirect, from a point near k = (0.11, 0, 0.37) to Γ. At their nearest, the two edges' k-points lie 0.27 Å⁻¹ apart. The least direct gap lies at Γ. Here k is in the reciprocal axes of the conventional cell.", "At its size, the gap in r²SCAN+rVV10 is typically 20 to 40% too narrow, by our tests, and can be under half the real one."], "on_the_method": {"known_error": "On compounds with a large volume per atom in our tests, it missed measured formation enthalpies by 0.06 eV per atom and volumes by 1.7% on average. Its competing phases and elements may have used any of our builds. Put on one zero, their energies agreed within 0.13 meV per atom in nine of ten, but about one magnetic run in fifty ended in another state."}}, "run_times": {"relaxation_and_ground_state": ["The learned potential PET-MAD, first guess at the structure, which DFT may not use (32 atoms): 17 s on 4 vCPUs (AMD EPYC).", "r²SCAN+rVV10 single point, 2 runs (32 atoms): 16 s (54 k-points) and 18 s (12 k-points, spin-polarised) on 16 vCPUs (AMD EPYC).", "r²SCAN+rVV10 relaxation (32 atoms, 24 k-points, 7 steps): 35 s on 16 vCPUs (AMD EPYC).", "r²SCAN+rVV10 single point with band energies, 2 runs (32 atoms, 36 k-points): 24 s (bands at 15 k-points) and 64 s (bands at 75 k-points) on 16 vCPUs (AMD EPYC).", "Together these used 43 vCPU-minutes."]}}